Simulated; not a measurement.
{"formula": "Ag2MnSiS4", "space_group": "I-42m", "property": "electronic permittivity and Born charges", "method": {"name": "HSE06 perturbation theory, with the ions held, on the structure from r²SCAN, in its magnetic order and averaged over that order's domains", "program": "dft", "known_error": "In our tests of HSE06 on 15 magnetic insulators, beside four in which it gave no value or didn't finish, the electronic permittivity was typically 6% from the measured one, and no crystal's mean error was much over 10%, except in two compounds of Eu, whose values were 20 and 51% too high."}, "notes": ["The indices and the reflectance, at normal incidence, hold well below the gap and above the vibrations, and the polarisability is by Clausius and Mossotti's relation. A single permittivity is a mean over directions, and the single index and the reflectance follow from the mean electronic permittivity. The principal indices are listed lowest first, and the birefringence is their spread.", "Tensors have x along a and y in the plane of a and b, and a Born tensor is that of the atom at its site's listed position, with a row for each direction of the field.", "The structure's stability wasn't tested in HSE06.", "The remaining notes are on the crystal's structure and ground state.", "r²SCAN can choose the wrong magnetic order, or give one to a crystal that really has none."], "caution": "Some of these results are doubtful; see the notes after them.", "structure": {"cell": {"a": 5.419, "c": 11.663}, "sites": [["Ag", "4d", 0, 0.5, 0.25], ["Mn", "2a", 0, 0, 0], ["Si", "2b", 0, 0, 0.5], ["S", "8i", 0.2265, 0.2265, 0.3927]], "relaxed_in": "r²SCAN", "starting_structure": "a calculated one from the Alexandria database"}, "values": {"electronic_permittivity": 5.39, "refractive_index": 2.32, "principal_refractive_indices": [2.295, 2.295, 2.371], "birefringence": 0.076, "reflectance_below_the_gap": 0.158, "electronic_polarisability_Å3_per_formula_unit": 24.3, "electronic_permittivity_tensor": [[5.27, 0, 0], [0, 5.27, 0], [0, 0, 5.62]], "born_charges_e": [{"site": "Ag", "mean": 1.03, "tensor": [[0.95, 0.01, 0], [-0.01, 0.95, 0], [0, 0, 1.21]]}, {"site": "Mn", "mean": 2.09, "tensor": [[2.41, 0, 0], [0, 2.41, 0], [0, 0, 1.45]]}, {"site": "Si", "mean": 2.99, "tensor": [[3.03, 0, 0], [0, 3.03, 0], [0, 0, 2.92]]}, {"site": "S", "mean": -1.79, "tensor": [[-1.83, -0.64, 0.29], [-0.64, -1.83, 0.29], [0.36, 0.36, -1.7]]}]}, "ground_state": {"method": "r²SCAN", "program": "dft", "energy_above_hull_meV_per_atom": 10, "magnetic_order": "antiferromagnetic"}, "notes_on_the_results": {"notes": ["Those differ slightly, which adds to the error of any difference between the runs, and can by itself fail a check.", "The field's k-mesh was a little too coarse. So HSE06's response is corrected by half of the change that PBEsol+U shows from that mesh to a converged one, since HSE06's electronic permittivity changed by about that share in our tests. Uncorrected, the mean electronic permittivity is 5.30.", "The remaining notes are on the crystal's structure and ground state.", "Without a U, the gap in r²SCAN of a compound with moments on an open d shell can be several times too narrow."]}, "run_times": {"this_property": ["HSE06 single point (16 atoms, 25 k-points, spin-polarised): 35 s on 16 vCPUs (AMD EPYC).", "HSE06 DFPT permittivity and Born charges with their ground state (16 atoms, 25 k-points, spin-polarised): 51 min on 32 vCPUs (Intel Xeon).", "PBEsol+U single point (16 atoms, 30 k-points, spin-polarised): 21 s on 4 vCPUs (Intel Xeon).", "PBEsol+U single point (16 atoms, 120 k-points, spin-polarised): 20 s on 16 vCPUs (Intel Xeon).", "PBEsol+U single point with band energies, 2 runs (16 atoms, 120 k-points, spin-polarised): 27 s (bands at 12 k-points) and 1.8 min (bands at 66 k-points) on 16 vCPUs (Intel Xeon).", "PBEsol+U DFPT permittivity and Born charges with their ground state (16 atoms, 25 k-points, spin-polarised): 2.6 min on 16 vCPUs (Intel Xeon).", "PBEsol+U DFPT permittivity and Born charges with their ground state (16 atoms, 72 k-points, further k-points of its own for the field's response, spin-polarised): 2.0 min on 16 vCPUs (Intel Xeon).", "Together these used 29 vCPU-hours."]}}